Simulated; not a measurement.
{"formula": "Ca6SnGe2", "space_group": "Immm", "property": "Bader charges", "method": {"name": "r²SCAN, with Bader's analysis of the density", "program": "our DFT code", "known_error": "In our tests on over 100 crystals, our DFT code's and VASP's mean charges of an element differed by 0.01 e in the median, and by about 0.3 e at most, in perchlorates, where our DFT code's match a calculation with all the electrons."}, "notes": ["Sites are numbered by element in the order of the structure's list, and are given only where an element's atoms differ by 0.05 e or more.", "A Bader charge is not an oxidation state: in a salt it's usually smaller, and in an alloy it also counts how the atoms share the space.", "Our own script averages the atoms' charges, and gives any maximum of the density on a bond between two like atoms of a non-metal or metalloid to those atoms.", "Electrons between the atoms, as in an electride, count as an atom's unless the density has a maximum there.", "The values leave out spin–orbit coupling."], "caution": "The crystal's structure or ground state is in some doubt; see the notes after the results.", "values": {"mean_charges_e": {"Ca": 1.25, "Sn": -2.42, "Ge": -2.15}, "charges_of_unlike_sites_e": {"Ca1": 1.19, "Ca2": 1.25, "Ca3": 1.29, "Sn1": -2.09, "Sn2": -2.75, "Ge1": -2.2, "Ge2": -2.09}, "mean_basin_volumes_Å3": {"Ca": 17.8, "Sn": 61.9, "Ge": 42.3}, "electrons_outside_the_atoms_per_formula_unit": 0.76}, "structure": {"cell": {"a": 9.78, "b": 10.096, "c": 10.855}, "sites": [["Ca", "8l", 0, 0.1997, 0.2433], ["Ca", "8m", 0.3121, 0, 0.3335], ["Ca", "8n", 0.2797, 0.1798, 0], ["Sn", "2a", 0, 0, 0], ["Sn", "2c", 0.5, 0.5, 0], ["Ge", "4g", 0, 0.3348, 0], ["Ge", "4j", 0.5, 0, 0.1186]], "relaxed_in": "r²SCAN", "starting_structure": "a calculated one from the Alexandria database"}, "ground_state": {"method": "r²SCAN", "program": "our DFT code", "energy_above_hull_meV_per_atom": 93, "magnetic_order": "ferromagnetic", "kind_of_order_is_decided_in_this_method": false}, "notes_on_the_results": {"notes": ["The density has maxima away from the nuclei, whose 0.76 electrons per formula unit belong to no atom.", "The basins leave out 5% of the cell, where the density is under 0.001 electrons per bohr³ or belongs to no atom.", "The remaining notes are on the crystal's structure and ground state.", "The magnetic order is undecided, since a rougher run with opposed spins, which are slight within the atomic spheres, ended near or below parallel spins and wasn't followed up. DFT often gives a metal weak moments that the real one lacks, so this one's may not be real."]}, "run_times": {"this_property": ["Our DFT code, r²SCAN single point with Bader charges (18 atoms, 192 k-points, spin-polarised): 85 s on 16 vCPUs (Intel Xeon)."]}}